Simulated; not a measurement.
{"fragment": "CH3C(C)CH3", "formula": "C4H6", "face": "RuAl(110)", "about": "Part of a network of reactions for the thermal atomic layer deposition of RuAl on itself. The slab was cut from the crystal at rev-vdW-DF2's lattice (a = 2.993 Å), and is 6.3 Å thick, with its lowest 50% of atoms held and Al and Ru outermost. In rev-vdW-DF2 its surface energy is 42% above that of the lowest face that was tried, (100), at chemical potentials midway between those of the film's equilibria with its two neighbouring solids. In rev-vdW-DF2's tests of this slab with Cl, CO and an adatom, a finer k-mesh than the energies' moved an energy of adsorption by up to 0.007 eV (0.4%), a wider cell (where the site was the same) by 0.01 eV (0.6%), and more held layers by 0.05 eV (2.7%), where the percentages are of those energies' mean size. The clean slab has no moment in rev-vdW-DF2, but r²SCAN+rVV10 has a magnetic state that is 1 meV an atom lower, which isn't used.", "method": "Plane-wave PAW DFT. rev-vdW-DF2 made the structures and vibrations, from starts that learned potentials proposed, and r²SCAN+rVV10, optB88-vdW and RPBE are single points on those structures. optB88-vdW is close kin to rev-vdW-DF2, so their agreement shows little, and RPBE has no dispersion, so it binds large fragments too weakly. A star marks what is adsorbed. Each fragment is alone in its cell on a clean face, where a film that grows is crowded and rough. Energies are electronic, with no zero-point energy unless they say so. The slab is Al32Ru32, with its lowest 32 atoms held, in a cell of 1.01 nm² by 25 Å, with a dipole correction. Its k-mesh is 2×2 shifted for structures and 3×3 for energies, which are extrapolated from a Gaussian smearing of 0.2 eV. Each energy had a search for lower electronic states. rev-vdW-DF2's also tested for a magnet, and the other methods have spin only where it found one. Free molecules and solids were relaxed in rev-vdW-DF2 too, in cells and meshes of their own, and each method has one cutoff for them and the slab. Atoms count as bonded within 1.22 times the sum of their covalent radii plus 0.1 Å, and hollows of different stacking aren't told apart. Wavenumbers are with the slab held still, so by the reduced mass the stretch of a bond to one of its atoms is too low, by up to about half where that atom is much the lighter.", "search": "The learned potential PET-MAD relaxed 112 starts, which were made by docking it at random sites. It then tried 64 changes to the lowest. Another learned potential relaxed 144 more starts. DFT relaxed 2 of the proposed structures.", "known_errors": ["Against 9 binding energies of H, O and small molecules on Ru, Rh and Ir, derived from measurements, the mean absolute error was 0.33 eV (29% of the mean size) in rev-vdW-DF2, 0.49 (43%) in r²SCAN+rVV10, 0.33 (29%) in optB88-vdW and 0.29 (25%) in RPBE. In rev-vdW-DF2, all of them were too strong. RPBE's error is mostly that of NH₃ and two alkanes, which it binds too weakly or not at all. In rev-vdW-DF2, 7 differences between them of over 0.2 eV (0.61 on average) were 25% off, and 100% had the right sign. So rev-vdW-DF2 missed our pass mark (0.2 eV and 25%, with differences under 50% off and 85% right in sign). Trends between faces are barely tested. No measured case had a halogen, a precursor or a large ligand, or was on Mo or a compound.", "A random 75 early fragments were searched again, about three times as hard and from another seed. In rev-vdW-DF2 that found a state over 0.1 eV lower (3% of a mean formation energy) in 6 of them, by at most 0.8 eV. The larger ones among them had had about 50 to 65 starts on PET-MAD, where later ones have 112."], "formation_energy_eV": {"reaction": "4 CH4(g) → CH3C(C)CH3* + 5 H2(g)", "rev-vdW-DF2": 2.68, "r²SCAN+rVV10": 2.97, "optB88-vdW": 2.73, "RPBE": 3.93, "range": "1.25 eV, 41% of their mean size (0.29 eV without RPBE)", "signs": "agree"}, "in_rev-vdW-DF2": {"bonded": "C to 1 Al and 2 Ru; C to 1 Ru", "bonds_to_the_slab_Å": {"C1–Ru(s)": [1.9, 2.01], "C1–Al(s)": [2.52], "C2–Ru(s)": [2.37]}, "own_bonds_Å": {"C1–C2": 1.4, "C2–C3": 1.52, "C2–C7": 1.52}, "bader_charge_e": -0.65, "bader_charges_e": {"C1": -0.69, "C2": -0.05, "C3": 0.03, "C7": 0.03}, "work_function_eV": {"clean": 4.91, "with_it": 4.42}, "d_band_centre_of_the_bonded_atoms_when_clean_eV": -0.83, "largest_move_of_a_slab_atom_Å": 0.12, "wavenumbers_cm-1": "48 65 92 174 209 219 239 375 437 452 501 834 930 947 1026 1046 1131 1337 1341 1383 1400 1419 1422 1450 2899 2903 2967 2969 2996 2997", "poses_and_their_eV_above_it_on_the_structures_mesh": [["C to 1 Al and 2 Ru; C to 1 Ru", 0.0], ["C to 1 Al and 2 Ru", 0.11]], "structure_Å": "C1 0.00 0.00 1.31; C2 -0.54 -0.76 2.35; C3 0.35 -1.70 3.16; H4 1.25 -2.00 2.61; H5 0.65 -1.20 4.09; H6 -0.21 -2.61 3.43; C7 -1.73 -0.27 3.14; H8 -2.39 -1.11 3.42; H9 -2.33 0.47 2.59; H10 -1.38 0.21 4.08; Al(s) -1.77 1.18 -0.04; Ru(s) -0.89 -1.31 0.08; Ru(s) 0.86 1.17 0.08"}, "run_times": ["a search for a fragment's poses with the learned potential PET-MAD (74 atoms): 518 s on 16 vCPUs (Intel Xeon).", "relaxations with a learned potential, and not DFT (74 atoms): 20 s on one shared H100.", "rev-vdW-DF2 relaxation of a slab, 3 runs (64 to 74 atoms): 22 to 271 s each on 16 vCPUs (AMD EPYC, Intel Xeon).", "rev-vdW-DF2 single point on a slab, with a search for lower electronic states, 3 runs (64 to 74 atoms): 15 to 615 s each on 16 vCPUs (AMD EPYC, Intel Xeon).", "r²SCAN+rVV10 single point on a slab, with a search for lower electronic states, 2 runs (64 to 74 atoms): 146 to 202 s each on 16 vCPUs (Intel Xeon).", "optB88-vdW single point on a slab, with a search for lower electronic states, 2 runs (64 to 74 atoms): 29 to 40 s each on 16 vCPUs (AMD EPYC).", "RPBE single point on a slab, with a search for lower electronic states, 2 runs (64 to 74 atoms): 24 to 29 s each on 16 vCPUs (AMD EPYC).", "rev-vdW-DF2 force constants of an adsorbate by finite differences in the DFT code, 2 runs (74 atoms): 336 to 591 s each on 16 vCPUs (AMD EPYC, Intel Xeon)."]}